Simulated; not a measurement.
{"formula": "V4O5F7", "space_group": "P1", "property": "altermagnetism and spin splitting", "method": {"name": "r²SCAN+U (U = 1 eV on V)", "program": "dft", "known_error": "Its classing of a given order agreed with a second analysis for all 137 antiferromagnets in our tests, so it is as sure as the calculated order and structure."}, "notes": ["The remaining notes are on the crystal's structure and ground state.", "In our tests on five chlorides and bromides, the gap in r²SCAN with a U was up to 1.5 eV too narrow. We have tested no fluoride, whose gap may be several eV too narrow.", "r²SCAN+U can choose the wrong magnetic order, or give one to a crystal that really has none.", "A U can give moments to a compound with one d electron that really has none, as it does the metal SrVO₃, and VO₂, whose ions really pair."], "caution": "The crystal's structure or ground state is in some doubt; see the notes after the results.", "structure": {"cell": {"a": 5.098, "b": 5.27, "c": 8.97, "alpha": 73.26, "beta": 73.6, "gamma": 61.19}, "sites": [["V", "1a", 0, 0, 0], ["V", "1a", 0.1978, 0.258, 0.2529], ["V", "1a", 0.4217, 0.5326, 0.4969], ["V", "1a", 0.73, 0.7805, 0.7587], ["O", "1a", 0.0652, 0.6838, 0.588], ["O", "1a", 0.0667, 0.1113, 0.1708], ["O", "1a", 0.355, 0.8477, 0.9167], ["O", "1a", 0.3872, 0.4395, 0.3476], ["O", "1a", 0.8478, 0.9233, 0.8522], ["F", "1a", 0.4418, 0.8914, 0.3847], ["F", "1a", 0.5045, 0.1549, 0.6282], ["F", "1a", 0.5549, 0.2053, 0.0936], ["F", "1a", 0.5602, 0.6092, 0.6661], ["F", "1a", 0.885, 0.3504, 0.4332], ["F", "1a", 0.9267, 0.3872, 0.8755], ["F", "1a", 0.9827, 0.6569, 0.1475]], "relaxed_in": "r²SCAN+U (U = 1 eV on V)", "starting_structure": "a calculated one from the Materials Project"}, "values": {"is_altermagnet": false, "largest_spin_moment_within_a_sphere_μB": 0.8}, "ground_state": {"method": "r²SCAN+U", "program": "dft", "energy_above_hull_meV_per_atom": 14, "magnetic_order": "antiferromagnetic"}, "notes_on_the_results": {"notes": ["In the calculated order, spins are parallel out to 3.55 Å, and opposed in all of the V1–V2 pairs at 3.72 Å and in all of the V1–V4 pairs at 3.82 Å. An element's sites are numbered as they come in the structure. The real crystal's pattern can be another.", "It isn't an altermagnet, since a translation takes one spin's atoms to the other's, which makes the two spins' bands the same at every k-point. None of the orders that were searched is one.", "The remaining notes are on the crystal's structure and ground state.", "Another structure of this formula, one from the Materials Project in space group P1 too but with its atoms arranged differently, lies 8 meV per atom below the crystal."]}}